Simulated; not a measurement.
{"series": "added F (2 for each (1×1) cell), on bare close-packed faces of the class: metal", "what_changes": "the material, and with it the slab's cell and thickness", "about": "These values are gathered from the members' own records, and the series may have further members that aren't given here. A pair of members is compared in the methods that have both. The methods disagree on it if two put it in opposite orders, each by more than any stated margin, and it's otherwise too close to tell if one is within that margin. Signs are counted likewise. A percentage is null where the mean size is within the margin. Agreement between methods doesn't show that they're right.", "quantities": [{"quantity": "the mean energy of 1/2 F₂(g) → F(surface), in eV", "methods_and_checks": ["r²SCAN+rVV10, on the lowest structures that a search on learned potentials and DFT's relaxations found. A mean or a change counts from the starting surface. RPBE and rev-vdW-DF2 are single points on the r²SCAN+rVV10 structures and lattice, and of those only rev-vdW-DF2 has dispersion. The cell keeps the untreated lattice, so a modified layer can be strained. Energies have no zero-point, thermal or spin–orbit terms, and none is a barrier. Against measurements, r²SCAN+rVV10 overbound atoms on metals by a mean 12% of their bonds (28% for halogens), where RPBE erred by 5%, and its shifts of levels were off by 38%. Both missed our marks."], "members": [{"member": "bare Ag(111), at 27.8 per nm²", "note": "Back bonds broken in the cell: 82. Added atoms that lie beneath a neighbour: 21. Atoms other than H, N, O, S and halogens that lie over 1.2 Å from the starting places that they best match: 24 Ag (up to 3.7 Å; 7 lifted by over 1.5 Å, and at most 3.5). With so many moved, another matching of the atoms could give far fewer broken and new bonds. New bonds among the surface's own atoms: 20 Ag–Ag. The added atoms have parted a group of 24 of its own atoms from the rest, so which atom came from where is unsure.", "r²SCAN+rVV10": -2.53, "RPBE": -1.88, "rev-vdW-DF2": -2.17}, {"member": "bare Al(111), at 29.0 per nm²", "note": "Back bonds broken in the cell: 46. Added atoms that lie beneath a neighbour: 12. Atoms other than H, N, O, S and halogens that lie over 1.2 Å from the starting places that they best match: 8 Al (up to 4.5 Å; 8 lifted by over 1.5 Å, and at most 4.0). With so many moved, another matching of the atoms could give far fewer broken and new bonds. New bonds among the surface's own atoms: 2 Al–Al. Part or all of the modified layer has lifted off, as a free sheet or ribbon of Al₈F₂₄ a cell, with no bond to the slab and 3.4 Å from its nearest atom, so all the values are for that, over the surface beneath.", "r²SCAN+rVV10": -4.96, "RPBE": -4.34, "rev-vdW-DF2": -4.68}, {"member": "bare Au(111), at 27.5 per nm²", "note": "Back bonds broken in the cell: 52. Added atoms that lie beneath a neighbour: 12. Atoms other than H, N, O, S and halogens that lie over 1.2 Å from the starting places that they best match: 8 Au (up to 3.9 Å; 6 lifted by over 1.5 Å, and at most 3.9). With so many moved, another matching of the atoms could give far fewer broken and new bonds. New bonds among the surface's own atoms: 4 Au–Au.", "r²SCAN+rVV10": -1.69, "RPBE": -1.29, "rev-vdW-DF2": -1.51}, {"member": "bare Pd(111), at 30.5 per nm²", "note": "Back bonds broken in the cell: 53. Added atoms that lie beneath a neighbour: 11. Atoms other than H, N, O, S and halogens that lie over 1.2 Å from the starting places that they best match: 10 Pd (up to 4.3 Å; 7 lifted by over 1.5 Å, and at most 3.7). With so many moved, another matching of the atoms could give far fewer broken and new bonds. New bonds among the surface's own atoms: 1 Pd–Pd. Its own record lists a doubt.", "r²SCAN+rVV10": -2.13, "RPBE": -1.54, "rev-vdW-DF2": -1.83}], "agreement": {"margin": 0.03, "all methods": {"on_each_member's_sign": {"agree": 4, "disagree": 0}, "on_each_pair's_order": {"agree": 6, "disagree": 0}}, "RPBE against r²SCAN+rVV10": {"on_each_member's_sign": {"agree": 4, "disagree": 0}, "on_each_pair's_order": {"agree": 6, "disagree": 0}, "mean_difference": 0.565, "mean_absolute_difference_as_percent_of_the_mean_size": 20.0, "mean_absolute_difference_in_changes_between_members_as_percent_of_their_mean_size": 7.6}, "rev-vdW-DF2 against r²SCAN+rVV10": {"on_each_member's_sign": {"agree": 4, "disagree": 0}, "on_each_pair's_order": {"agree": 6, "disagree": 0}, "mean_difference": 0.28, "mean_absolute_difference_as_percent_of_the_mean_size": 9.9, "mean_absolute_difference_in_changes_between_members_as_percent_of_their_mean_size": 5.5}}}, {"quantity": "the change of the work function, in eV", "methods_and_checks": ["r²SCAN+rVV10, on the lowest structures that a search on learned potentials and DFT's relaxations found. A mean or a change counts from the starting surface. RPBE and rev-vdW-DF2 are single points on the r²SCAN+rVV10 structures and lattice, and of those only rev-vdW-DF2 has dispersion. The cell keeps the untreated lattice, so a modified layer can be strained. Energies have no zero-point, thermal or spin–orbit terms, and none is a barrier. Against measurements, r²SCAN+rVV10 overbound atoms on metals by a mean 12% of their bonds (28% for halogens), where RPBE erred by 5%, and its shifts of levels were off by 38%. Both missed our marks. A rebuilt layer's shift of levels depends on the structure that its search ended in, which all the methods share. In 76 such layers a second search moved it by a mean 22% (0.24 eV) in r²SCAN+rVV10, and by up to 2 eV, with a change of sign. It moved 78 plain overlayers' shifts by a mean 4%, and seven of those by 0.05 to 0.5 eV."], "members": [{"member": "bare Ag(111), at 27.8 per nm²", "r²SCAN+rVV10": 1.28, "RPBE": 1.24, "rev-vdW-DF2": 1.21}, {"member": "bare Al(111), at 29.0 per nm²", "r²SCAN+rVV10": -0.11, "RPBE": -0.18, "rev-vdW-DF2": -0.11}, {"member": "bare Au(111), at 27.5 per nm²", "r²SCAN+rVV10": 2.24, "RPBE": 2.26, "rev-vdW-DF2": 2.2}, {"member": "bare Pd(111), at 30.5 per nm²", "note": "Its own record lists a doubt.", "r²SCAN+rVV10": 1.55, "RPBE": 1.29, "rev-vdW-DF2": 1.2}], "agreement": {"margin": 0.03, "all methods": {"on_each_member's_sign": {"agree": 4, "disagree": 0}, "on_each_pair's_order": {"agree": 5, "disagree": 0, "too_close_to_tell": 1}}, "RPBE against r²SCAN+rVV10": {"on_each_member's_sign": {"agree": 4, "disagree": 0}, "on_each_pair's_order": {"agree": 6, "disagree": 0}, "mean_difference": -0.0875, "mean_absolute_difference_as_percent_of_the_mean_size": 7.5, "mean_absolute_difference_in_changes_between_members_as_percent_of_their_mean_size": 11.9}, "rev-vdW-DF2 against r²SCAN+rVV10": {"on_each_member's_sign": {"agree": 4, "disagree": 0}, "on_each_pair's_order": {"agree": 5, "disagree": 0, "too_close_to_tell": 1}, "mean_difference": -0.115, "mean_absolute_difference_as_percent_of_the_mean_size": 8.9, "mean_absolute_difference_in_changes_between_members_as_percent_of_their_mean_size": 14.8}}}]}